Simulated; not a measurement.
{"formula": "MgGeN2", "space_group": "Cm", "property": "point defect", "of": {"defect": "Mg on Ge's site", "site": ["Ge", "2a", 0.7463, 0, 0.2661]}, "method": {"name": "r²SCAN supercell at one k-point, searched from several starting structures in PBEsol, corrected for its size, and set against HSE06's band edges", "program": "VASP 6.6.1, with our DFT code for the band edges and the permittivity, and pydefect 0.10.1 for the correction", "known_error": "This sort of defect wasn't checked systematically, but donors' levels deeper than 0.1 eV were 0.4 eV from measured ones on average, and anion vacancies' 0.6 eV, and localised holes were up to 0.8 eV too deep; formation energies were 0.5 eV off for Schottky and Frenkel pairs, nearly all in halides, and a like calculation of neutral oxygen vacancies was 0.8 eV off."}, "notes": ["Charges from 0 to −2 were calculated, in a supercell of 80 atoms whose images lie 10.5 Å apart. There, at one mean-value k-point, away from Γ, VASP relaxed eleven defect structures with PBEsol, and then, with r²SCAN, the best at each charge that the defect held. A relaxation stops, often at its first step in the second functional, once it is predicted to gain under 4 meV more in the first or 8 meV in the second, and that gain is counted. One that runs out of steps may have up to 50 meV left. The size correction (after Kumagai and Oba) uses a static permittivity of 7.8 to 10.1 by axis. Of two sites it is on the one that is lowest at a charge of −2, by 0.59 eV in PBEsol. Its other charges were started only there, and on another site its levels may differ.", "The remaining notes are on the crystal's structure and ground state.", "The gap in r²SCAN is typically 20 to 30% too narrow, by our tests."], "caution": "Some of these results are doubtful; see the notes after them.", "structure": {"cell": {"a": 10.547, "b": 3.149, "c": 5.738, "beta": 98.56}, "sites": [["Mg", "2a", 0, 0, 0], ["Mg", "2a", 0.2491, 0, 0.7536], ["Ge", "2a", 0.4955, 0, 0.5144], ["Ge", "2a", 0.7463, 0, 0.2661], ["N", "2a", 0.2004, 0, 0.0944], ["N", "2a", 0.4428, 0, 0.7956], ["N", "2a", 0.6728, 0, 0.5405], ["N", "2a", 0.9296, 0, 0.3325]], "relaxed_in": "r²SCAN", "starting_structure": "a calculated one from the Alexandria database"}, "values": {"host_band_gap_eV": 2.76, "stable_charges": [0, -1, -2], "further_charges_may_be_stable": true, "transition_levels": [{"charges": "0/-1", "above_valence_band_eV": null, "below_conduction_band_eV": null}, {"charges": "-1/-2", "above_valence_band_eV": 1.08, "below_conduction_band_eV": 1.68, "kind": "hole localised at the defect"}], "formation_energy_with_fermi_level_at_valence_band_top_eV": {"0": null, "-1": 3.6, "-2": 4.68}, "formation_energy_with_fermi_level_in_mid_gap_eV": 1.92, "growth_for_these_energies": {"chemical_potentials_from_elements_at_0_K_eV": {"Mg": -1.03, "Ge": 0.0}, "in_equilibrium_with": ["elemental Ge", "solid Mg₃N₂ from the Materials Project"]}, "unpaired_electrons": {"-1": 1, "-2": 0}, "capture_of_a_carrier": {"charge_before": -1, "captures": "electron", "zero_phonon_line_eV": 1.68, "relaxation_energy_eV": 0.55, "mean_phonon_energy_meV": 62, "huang_rhys_factor": 8.8, "classical_barrier_to_nonradiative_capture_eV": 0.58, "emission_peak_if_radiative_eV": 1.13, "emission_width_at_300_K_eV": 0.48}}, "ground_state": {"method": "r²SCAN", "program": "our DFT code", "energy_above_hull_meV_per_atom": 99, "magnetic_order": "none"}, "notes_on_the_results": {"notes": ["Aligned by the mean electrostatic potential, HSE06's valence-band top lies 0.62 eV below r²SCAN's, and its conduction-band bottom 0.19 eV above r²SCAN's, whose gap is 1.94 eV with the supercell's settings. Unless it is said below, a deep level stays put while those edges move, so its depth changes by that edge's shift.", "The level (0/−1) isn't given: a further hole may well be held like the one before it, but this method can't show how deeply. At the level (−1/−2) the hole is localised on a pair of N that were 3.14 Å apart. Its energy is taken from the orbital that it empties, in the distorted cell with that orbital filled, since r²SCAN would spread it out, and moves with the valence-band top from r²SCAN to HSE06. It isn't known whether the defect can turn positive.", "At a charge of −2, it has 4 N at 2.01 to 2.05 Å, where Ge had 4 N at 1.86 to 1.91 Å. At a charge of −1 the defect has the localised hole. It is shared by two N, which close from 3.14 to 2.98 Å and hold 39% and 31% of its orbital.", "By these energies the crystal can't form from N₂ at 1000 K and 1 bar (−1.03 eV for N), so the growth that needs the least of that gas is taken, whether or not it is the best.", "At a charge of −1 the defect can capture an electron from the conduction-band bottom, which frees 1.68 eV. The atoms then move, by 1.4 amu^½ Å in mass-weighted distance, and give 0.55 eV to phonons, so the emission peaks at 1.13 eV. Of that relaxation, 0.16 eV is the correction for the cell's size, mostly for the ions' polarisation beyond it. The motion and its forces are only those within the cell. By the forces that set off that motion, the phonons' mean energy is 62 meV, and so the Huang–Rhys factor is 8.8. That makes the band 0.44 eV wide at half its height in the cold, and 0.48 eV at 300 K. The two states' parabolas cross 0.58 eV up, which is the classical barrier to capture without light. Any error in HSE06's gap passes into these energies. Stiff modes rule the phonons' mean energy, so the Huang–Rhys factor is a lower bound. In our tests in GaN, this method's emission peaks were 0.15 to 0.9 eV too low.", "These further numbers aren't settled. By r²SCAN's own states, at 0, −1 and −2, without the trapped one, (0/−1) lies 0.22 eV inside the valence band. A carrier in a wide orbital is counted from its band edge there, and moves with it from r²SCAN to HSE06. The energy of so spread a hole depends on the cell. At its one k-point, the perfect crystal's highest filled level lies 0.27 eV below the valence-band top.", "By this method a hole also traps itself in the perfect crystal, by 0.17 eV, so no more than the rest of its depth binds it to the defect.", "These numbers aren't settled, and are only for information. With the Fermi level at the valence-band top, the formation energy came out at 3.35 eV or less at a charge of 0. A bound isn't a run's energy, but that of the next charge with a weakly bound carrier added.", "With the Fermi level less than 0.42 eV below the conduction-band bottom its energy is below zero, so it would form until it had pushed the Fermi level back.", "Only the nearest neighbours are listed, so longer bonds may be left out. HSE06 often makes so wide a gap too narrow, by a few tenths of an eV or, in the widest, by over 2 eV, so levels may lie further from one edge or both than is given, and one just inside the true gap may be missed. The edges' error also passes into the formation energies of charged states, and of those with a shallow or localised carrier.", "The remaining notes are on the crystal's structure and ground state.", "The crystal lies 99 meV per atom above another structure of this formula, one from the Materials Project in space group Pna2_1."]}, "run_times": {"this_property": ["Our DFT code, r²SCAN single point (8 atoms, 96 k-points): 9 s on 4 vCPUs (Intel Xeon).", "Our DFT code, HSE06 single point with band energies (8 atoms, 96 k-points, bands at 2 k-points): 14 min on 16 vCPUs (Intel Xeon).", "Our DFT code, r²SCAN single point with band energies (8 atoms, 225 k-points, bands at 4 k-points): 12 s on 4 vCPUs (Intel Xeon).", "Our DFT code, r²SCAN DFPT Γ-point phonons, permittivity and Born charges with their ground state (8 atoms, 160 k-points, further k-points of its own for the field's response): 42 s on 16 vCPUs (Intel Xeon).", "pydefect, finite-size charge corrections, 16 runs: 2 to 3 s each on 4 vCPUs (AMD EPYC), summing to 35 s.", "Its runs, timed or not, include those on the perfect crystal, and any on an element, but not those behind its hull of competing phases."]}}